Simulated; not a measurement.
{"property": "adsorption energy", "adsorbate": "Ti(NMe2)4", "adsorbate_name": "tetrakis(dimethylamido)titanium", "adsorbate_formula": "C8H24N4Ti", "surface": "bare Pd(111)", "series": ["Adsorption of compounds of Ti on bare Pd(111), changing the ligands", "Adsorption of the compounds M(NMe2)4 on bare Pd(111), changing the central atom M", "Adsorption of Ti(NMe2)4 on the close-packed faces of bare metals, changing the metal"], "definition": "The energy of the slab with one adsorbate, less those of the relaxed clean slab and the free adsorbate, so that a negative one means binding. It has no zero-point, thermal or spin–orbit term.", "method": "Plane-wave PAW DFT, with a dipole correction and Gaussian smearing of 0.2 eV, extrapolated to none. r²SCAN+rVV10 relaxed the slabs at a cutoff of 570 eV with a shifted 2×2 mesh, and their energies are single points with a shifted 3×3 mesh. rev-vdW-DF2 and vdW-DF2 each relaxed the lowest structure and its references again, with no search of its own (so a looser form may be lower in it) and with the slab scaled to its own lattice, at 510 eV (570 for vdW-DF2). The free adsorbate is in a box, at Γ with 0.01 eV of smearing, relaxed from a conformer that the learned potential OrbMol chose. The DFT code's cutoffs are the middle of a smooth edge, and its single points have its search for lower electronic states. The slab's runs have no spin, though r²SCAN+rVV10 would lower the clean one's free energy at this smearing by 0.43 eV by making it magnetic, which is probably an artefact.", "slab": "The slab was cut from the bulk crystal, with 4 atomic layers. The lowest 2 are held at the bulk's places. Its cell has 64 Pd, and one adsorbate on one side, which is 0.95 per nm².", "search": "The learned potential PET-MAD with D3 and another learned potential proposed poses from 240 starts and 48 further moves. DFT took a few steps in 8 trials, and went on to relax 2. The search was for the whole molecule, and didn't look for its reactions, whose products may lie much lower. Starts were put in contact, so a barrier may lie between the gas and a structure here.", "known_errors": "Against 16 measured energies of NH₃ and small organic molecules on Cu, Ag, Au and Pt, r²SCAN+rVV10 failed our check. It missed them by 0.22 eV on average (31% of their mean), always binding too strongly, and changes between like cases by 0.22 eV (42%). The other methods' errors in the energies were 11% in rev-vdW-DF2, 34% in vdW-DF2 and 55% in RPBE (4 cases). None of those adsorbates had Ti. Against the RPA on its own structures, on Cu, Ru, Mo and TiN, r²SCAN+rVV10 bound molecules more strongly by 0.42 eV on average (44%, in 38 cases), and atoms and radicals by 0.45 eV (12%, in 17). rev-vdW-DF2 did so by 21% and 13%. In 70 random cases, two searches that were at least as thorough as this one differed by over 0.05 eV in five (by up to 1.2 eV, or about 50%), and in a sixth only one of them found a minimum with the molecule whole. So a lower structure is missed in a few per cent or more. In 25 cases, 1.3 to 2 times the area moved the energy by 0.02 eV on average (1%), and 0.19 at most. On ten metallic faces two more held layers moved CO's and O's energies by 0.06 eV on average (2%), and by 0.13 at most.", "adsorption_energy_eV": {"r²SCAN+rVV10": -3.19, "rev-vdW-DF2": -2.55, "vdW-DF2": -1.42}, "agreement": "The 3 functionals agree on the sign. They span 1.77 eV, or 55% of r²SCAN+rVV10's value.", "log10_of_the_desorption_rate_per_s": {"about": "Only an estimate, which takes the binding energy for the barrier. Its prefactor of 1e16 per second is assumed, and could be off by two or three powers of ten. Each 0.1 eV of error in the energy is about another, and r²SCAN+rVV10 mostly binds too strongly, so the true rate is probably higher, and may lie outside the range. A reaction may come first.", "150 °C": {"r²SCAN+rVV10": -22, "range_over_the_functionals": [-22, -1]}, "300 °C": {"r²SCAN+rVV10": -12, "range_over_the_functionals": [-12, 4]}}, "in_r²SCAN+rVV10": {"geometry": {"about": "A bond here is a distance within 0.4 Å of the sum of two covalent radii, or 0.3 Å with H.", "binding": "Its Ti is bonded to 1 Pd of the surface; 3 of its N are each bonded to 1 Pd of the surface.", "bonds_to_the_surface": {"adsorbate Ti (which had bonds to 4 N) to surface Pd": {"ang": [2.76], "bond_index_ICOBI": [0.28]}, "adsorbate N (which had bonds to 2 C and 1 Ti) to surface Pd": {"ang": [2.13, 2.13, 2.18], "bond_index_ICOBI": [0.33, 0.33, 0.29]}}, "height_of_its_lowest_N_over_the_outermost_Pd_ang": 2.29, "its_most_changed_bonds_free_and_adsorbed_ang": {"Ti–N": [[1.913, 2.039], [1.913, 2.039], [1.913, 2.031], [1.913, 1.959]], "C–N": [[1.442, 1.467], [1.442, 1.465], [1.442, 1.464], [1.447, 1.467]], "C–H": [[1.101, 1.089], [1.101, 1.089], [1.09, 1.098], [1.101, 1.109]]}, "largest_move_in_the_slab_but_for_H_ang": {"Pd": 0.23}, "shortest_distance_to_its_periodic_images_ang": 3.26}, "parts_of_the_energy_eV": {"straining_the_slab": 0.29, "straining_the_adsorbate": 1.51, "between_its_periodic_images_without_the_slab": -0.04, "joining_the_two_in_those_shapes": -4.95}, "rVV10's_term_within_the_whole_eV": -1.37, "bader_charges_e": {"net_on_the_adsorbate's_atoms": 0.33, "at_its_closest_bonds_before_and_after": {"adsorbate Ti (which had bonds to 4 N)": [2.07, 1.98], "adsorbate N (which had bonds to 2 C and 1 Ti)": [-1.22, -1.1], "surface Pd": [-0.03, 0.01]}}, "dipole_of_the_free_adsorbate_debye": 0.01, "work_function_clean_and_covered_eV": [5.33, 3.36], "d_band_centre_of_the_clean_site_from_the_fermi_level_eV": {"Pd": -1.82}, "other_relaxed_structures": [{"binding": "Its Ti is bonded to 1 Pd of the surface; 3 of its N are each bonded to 1 Pd of the surface.", "closest_bonds": ["adsorbate Ti (which had bonds to 4 N) to surface Pd, 2.77 Å", "adsorbate N (which had bonds to 2 C and 1 Ti) to surface Pd, 2.13 Å"], "energy_from_the_same_zero_eV": -3.15}], "structure": {"about": "In Å, from the slab's nearest atom, with z along the outward normal.", "cell_ang": [[11.004, 0.0, 0.0], [-5.502, 9.529, 0.0], [0.0, 0.0, 31.0]], "adsorbate": ["Ti -1.44 0.80 2.28", "C -4.46 0.40 2.54", "N -3.19 -0.22 2.15", "C -3.27 -1.64 2.52", "H -4.51 1.44 2.21", "H -5.30 -0.13 2.04", "H -4.62 0.35 3.62", "H -4.14 -2.10 2.02", "H -3.40 -1.77 3.60", "H -2.38 -2.19 2.19", "C -2.62 3.51 2.60", "N -1.42 2.83 2.10", "C -0.27 3.65 2.50", "H -2.64 4.55 2.24", "H -3.53 3.03 2.24", "H -2.61 3.51 3.70", "H 0.68 3.19 2.22", "H -0.30 3.85 3.58", "H -0.31 4.63 1.98", "C -2.35 0.26 5.22", "N -1.45 0.81 4.24", "C -0.37 1.47 4.94", "H -3.18 -0.27 4.77", "H -2.76 1.05 5.87", "H -1.83 -0.45 5.88", "H 0.36 1.90 4.26", "H -0.75 2.29 5.58", "H 0.16 0.77 5.60", "C 1.60 0.43 2.52", "N 0.33 -0.18 2.10", "C 0.34 -1.56 2.61", "H 1.66 1.48 2.23", "H 1.73 0.33 3.60", "H 2.44 -0.09 2.03", "H -0.52 -2.12 2.24", "H 1.24 -2.09 2.25", "H 0.33 -1.55 3.71"], "nearest_atoms_of_the_slab": ["Pd 0.00 0.00 0.00", "Pd -1.41 2.45 0.00", "Pd -2.81 0.01 0.02", "Pd -0.02 4.81 -0.26", "Pd -4.17 -2.39 -0.26", "Pd 2.74 0.02 -0.25", "Pd -5.56 0.02 -0.26", "Pd -2.80 4.81 -0.25", "Pd 1.36 -2.38 -0.24", "Pd -4.19 2.42 -0.23", "Pd -1.41 -2.40 -0.24", "Pd 1.37 2.42 -0.24", "Pd -1.41 7.17 -0.22", "Pd -2.77 -4.75 -0.22", "Pd -6.91 2.41 -0.22", "Pd -5.54 4.78 -0.22"]}}, "as_the_other_functionals_relaxed_it": {"rev-vdW-DF2": {"lattice_longer_by_percent": 0.6, "bond_from_its_Ti_to_Pd_ang": 2.78}, "vdW-DF2": {"lattice_longer_by_percent": 5.1, "binding": "3 of its N are each bonded to 1 Pd of the surface.", "bond_from_its_N_to_Pd_ang": 2.26}}, "orbital_levels_from_the_vacuum_eV": {"about": "An empty level within 1.2 eV of the vacuum is left out.", "r²SCAN+rVV10": {"free_adsorbate": {"highest_filled": -4.76, "lowest_empty": -1.29}}}, "runs_below": "They are those on the slab with its adsorbate, and any that ran out of memory. The references' had like inputs, and are left out with their warnings. The first steps were stopped after six on purpose, which the DFT code can call a failure.", "run_times": ["run in the DFT code that needed more memory: 79 s on 8 vCPUs (AMD EPYC).", "relaxations with a learned potential, and not DFT (101 atoms): 45 s on one shared H100.", "search for poses with the learned potential PET-MAD-S 1.6.0 and D3 (101 atoms): 1,732 s on 16 vCPUs (AMD EPYC).", "r²SCAN+rVV10 first steps from several poses in the DFT code, 2 runs (101 atoms): 1,086 to 1,464 s each on 8 vCPUs (AMD EPYC, Intel Xeon).", "r²SCAN+rVV10 relaxation (101 atoms): 1,253 s on 8 vCPUs (Intel Xeon).", "r²SCAN+rVV10 single point, 2 runs (101 atoms): 245 to 1,290 s each on 16 vCPUs (AMD EPYC, Intel Xeon).", "rev-vdW-DF2 relaxation (101 atoms): 419 s on 8 vCPUs (Intel Xeon).", "rev-vdW-DF2 single point (101 atoms): 87 s on 16 vCPUs (AMD EPYC).", "vdW-DF2 relaxation (101 atoms): 831 s on 8 vCPUs (AMD EPYC).", "vdW-DF2 single point (101 atoms): 102 s on 16 vCPUs (AMD EPYC)."]}